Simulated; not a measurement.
{"formula": "HfNi", "space_group": "Cmcm", "property": "electron–phonon coupling and superconductivity", "method": {"name": "Harmonic phonons and their coupling to the electrons by linear response in PBEsol, with spin–orbit coupling, and then the isotropic Eliashberg equations, with an assumed μ* of 0.13, the conventional value (arXiv:cond-mat/9604124), which we take at the phonons' root mean square energy", "program": "dft", "known_error": "In our tests on 11 heavy superconductors it gave 0.4 to 3.4 times the measured transition temperatures, and typically 0.8 times."}, "notes": ["The mesh of phonons stands for a supercell 14 Å wide. The electrons' smearing of 0.4 eV, with which the phonons were calculated, can hide a weak charge-density wave. For the sums over the Fermi surface, the phonons and their coupling were interpolated onto a much denser mesh.", "In our test, V and two compounds of Ni got three to five times their measured transitions, and other crystals that are rich in V, Cr or Ni may too.", "A transition temperature of zero means that none was found down to 0.1 K.", "Our own script gets the gap at 0 K, which is Δ and not 2Δ, from the isotropic transition by Mitrović's fit, the coherence length from that gap, and the penetration depth from λ and the plasma energy, as means over directions for a crystal without defects.", "It's in PBEsol since we don't run r²SCAN's linear response with spin–orbit coupling."], "caution": "Some of these results are doubtful; see the notes after them.", "structure": {"cell": {"a": 3.214, "b": 9.832, "c": 4.046}, "sites": [["Hf", "4c", 0, 0.1395, 0.25], ["Ni", "4c", 0, 0.4163, 0.25]], "relaxed_in": "r²SCAN", "starting_structure": "a calculated one from the Materials Project"}, "values": {"electron_phonon_coupling_lambda": 0.38, "lambda_by_the_element_that_moves": {"Hf": 0.26, "Ni": 0.12}, "three_lowest_branches_share_of_lambda_percent": 55, "most_strongly_coupled_share_of_the_zone_that_gives_half_of_lambda_percent": 36, "superconducting_temperature_K": 0.11, "superconducting_temperature_at_other_mu_star_K": {"0.10": 0.3, "0.16": 0}, "superconducting_temperature_anisotropic_K": 0.18, "superconducting_temperature_by_mcmillans_formula_K": 0.14, "superconducting_temperature_by_allen_and_dynes_formula_K": 0.15, "superconducting_gap_meV": 0.017, "london_penetration_depth_nm": 62, "coherence_length_nm": 3400, "sommerfeld_coefficient_with_phonon_enhancement_mJ_per_K2_per_mol_of_formula_units": 3.8, "states_of_both_spins_at_fermi_level_per_eV_per_atom": 0.58, "plasma_energy_eV": 3.8, "root_mean_square_fermi_speed_1e6_m_per_s": 0.38, "coupling_weighted_logarithmic_mean_phonon_energy_meV": 10, "coupling_weighted_root_mean_square_phonon_energy_meV": 14, "lambda_times_mean_square_phonon_energy_meV2": 77, "phonon_energy_below_which_half_of_lambda_lies_meV": 12, "highest_phonon_energy_meV": 30}, "ground_state": {"method": "r²SCAN", "program": "dft", "energy_above_hull_meV_per_atom": 0, "magnetic_order": "none"}, "notes_on_the_results": {"notes": ["The values aren't for the structure given, but for the one to which it relaxes again in PBEsol without spin–orbit coupling, where its volume is 1.7% smaller.", "The anisotropic transition temperature is from equations that let the gap vary over the Fermi surface, and follow the density of states away from the Fermi level. At a quarter of that temperature, the middle 90% of the states at the Fermi level have gaps of 0.012 to 0.037 meV, a spread of 109% of their mean. With a transition under 1 K, that spread is unsure, and isn't among the values.", "With an eighth of the points on the mesh for the Fermi surface, λ comes out within 1%, and the transition within 0.1 K. The full mesh's density of states is within 3% of the converged one. There were 2 runs, in which the phonons' mesh, the k-points and the Fermi surface's mesh stood for supercells of the following widths. At 12, 36 and 97 Å, the softest phonons depended much on their interpolation, and λ was 0.38. The run at 14, 27 and 110 Å gave this result. At q = (0, 0, 0.5) and q = (0, 1, 0.5) in the reciprocal axes of the cell that is given, where a distortion would double the primitive cell, the phonons are merely interpolated, so an instability there could be missed."]}, "run_times": {"this_property": ["PBEsol single point (4 atoms, 144 k-points): 4 s on 4 vCPUs (AMD EPYC).", "PBEsol relaxation (4 atoms, 576 k-points, 5 steps): 13 s on 4 vCPUs (AMD EPYC).", "PBEsol relaxation (4 atoms, 3,300 k-points, 6 steps): 17 s on 16 vCPUs (AMD EPYC).", "PBEsol+SOC DFPT electron–phonon coupling with its ground state, Boltzmann resistivity and Eliashberg equations, 2 runs (4 atoms, 36-point q-mesh, 18,432-point fine k- and q-mesh): 31 min (288 k-points) and 39 min (972 k-points) on 60 vCPUs (Intel Xeon).", "Together these used 70 vCPU-hours."]}}